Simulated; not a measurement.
{"formula": "PbHgMnO4", "space_group": "Imma", "property": "band gap", "method": {"name": "HSE06, without phonons or spin–orbit coupling", "program": "dft", "known_error": "In our tests HSE06 left no gap in two magnets that are measured to have one of about 1 eV or more."}, "notes": ["The calculation keeps the crystal's symmetry, so it could miss a gap that needs orbitals or charges to order, or atoms to pair.", "The remaining notes are on the crystal's structure and ground state.", "r²SCAN+U can choose the wrong magnetic order, or give one to a crystal that really has none."], "caution": "The crystal's structure or ground state is in some doubt; see the notes after the results.", "values": {"band_gap_eV": 0.0, "sizes_of_the_largest_moments_within_atomic_spheres_μB": {"Mn": 4.08}}, "structure": {"cell": {"a": 6.362, "b": 6.704, "c": 9.399}, "sites": [["Pb", "4a", 0, 0, 0], ["Hg", "4e", 0, 0.25, 0.6501], ["Mn", "4c", 0.25, 0.25, 0.25], ["O", "8h", 0, 0.0431, 0.2331], ["O", "8i", 0.2279, 0.25, 0.0105]], "relaxed_in": "r²SCAN+U (U = 1.7 eV on Mn)", "starting_structure": "a calculated one from the Alexandria database"}, "ground_state": {"method": "r²SCAN+U", "program": "dft", "energy_above_hull_meV_per_atom": 169, "band_gap_eV": 0.0, "band_gap_with_spin_orbit_eV": 0.0, "magnetic_order": "antiferromagnetic"}, "notes_on_the_results": {"notes": ["The valence and conduction bands overlap, by at least 0.42 eV.", "The remaining notes are on the crystal's structure and ground state.", "The crystal comes out as a metal with its U, which suits insulators: a U favours moments, and an order of charges or orbitals that would open a gap can be missed."]}, "run_times": {"this_property": ["HSE06 single point with band energies, 2 runs (28 atoms, 54 k-points, bands at 9 k-points, spin-polarised): 82 s to 2.7 min each on 32 vCPUs (Intel Xeon).", "PBEsol+U single point, 2 runs (28 atoms, 8 k-points, spin-polarised): 19 to 21 s each on 4 vCPUs (Intel Xeon).", "PBEsol+U search for the lowest filling of the orbitals (28 atoms, 8 k-points, spin-polarised, light settings): 19 s on 4 vCPUs (Intel Xeon).", "Together these used 2.2 vCPU-hours."]}}